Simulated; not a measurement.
{"formula": "ScNiIr2", "space_group": "P4/mmm", "property": "optical response and colour of a metal", "method": {"name": "r²SCAN", "program": "dft", "known_error": "In our tests on 21 metals, its reflectance near 633 nm missed the measured one by 4 percentage points in the median, but by 19 to 28 in copper, TiN and AuAl₂, and in an earlier test by 38 in VN."}, "notes": ["The spectrum is that of independent particles, without local fields or spin–orbit coupling. The free electrons' damping isn't calculated, but taken as 0.1 eV. The transitions between bands are smeared by 0.1 eV, and their lifetimes, which would smooth peaks and dips, are left out.", "A reflectance is a flat surface's at normal incidence, and the colour is that of its mirror reflection in daylight. They and ε are means over polarisations. The film is free-standing and has that mean ε, and the sunlight is AM1.5G. The sphere is far smaller than the wavelength, and a value for a range is a mean over photon energy.", "The lowest plasmon is taken as the first energy at which ε₁ rises through zero with an ε₂ under 2, or under 5 if that zero is sharp. The strongest peak of energy loss can lie far higher. Over 8 eV ε₁ often grazes zero, so the plasmon can be many eV wide, and another zero could have counted. Its energy hasn't been tested against measurement."], "values": {"unscreened_plasma_energy_of_free_electrons_eV": 5.96, "least_unscreened_plasma_energy_over_polarisations_eV": 5.06, "polarisation_of_plasmon_and_onset": "across c", "lowest_plasmon_eV": 13.06, "interband_onset_eV": null, "reflectance_percent": {"450 nm": 58, "550 nm": 63, "633 nm": 64, "650 nm": 64}, "permittivity_at_633_nm": {"ε1": -6.5, "ε2": 22}, "interband_ε2": {"0.5 eV": 58, "0.75 eV": 65, "1 eV": 63, "1.25 eV": 48, "1.5 eV": 38, "2 eV": 21, "3 eV": 17, "5 eV": 10}, "plasmonic_quality_−ε1/ε2_at_633_nm": 0.29, "colour_CIELAB": {"L*": 83, "a*": 0, "b*": 5, "C*": 5}, "sunlight_absorbed_by_an_opaque_piece_percent": 33, "daylight_through_a_10_nm_film_percent": 17, "width_of_hyperbolic_range_eV": 0.0, "absorption_of_a_small_sphere_in_water_um2_per_um3": {"400 to 700 nm": 13, "700 to 1350 nm": 3.2}, "mean_interband_ε2_from_800_to_2500_nm": 56}, "structure": {"cell": {"a": 3.883, "c": 3.77}, "sites": [["Sc", "1a", 0, 0, 0], ["Ni", "1c", 0.5, 0.5, 0], ["Ir", "2e", 0, 0.5, 0.5]], "relaxed_in": "r²SCAN", "starting_structure": "a calculated one from the Alexandria database"}, "ground_state": {"method": "r²SCAN", "program": "dft", "energy_above_hull_meV_per_atom": 72, "magnetic_order": "none"}, "notes_on_the_results": {"notes": ["The free electrons' plasma energy is 5.96 eV (6.4 across c and 5.1 along c). The plasmon is given for light polarised across c, where the crystal conducts best. With the transitions between bands, the lowest plasmon lies at 13.06 eV, where that polarisation's ε₁ rises through zero and ε₂, with the free electrons' part, is 1.7.", "Up to 8 eV, the mean ε₂ of the transitions between bands has a local peak of 65 at 0.7 eV. For light polarised across c, the ε₂ of the transitions between bands is already over 1 at 0.3 eV, the lowest energy that is looked at, so no onset is given. A clear window, in which it stays under 1 just above the plasmon, is looked for only where the plasmon lies under 5 eV.", "At 633 nm, by axis, ε is −15 + 22i across c and 11 + 22i along c. Depending on the polarisation, it reflects 70% across c and 51% along c, a contrast of 20 points by the unrounded values.", "The absorption of a small sphere of it in water has no strong, clear peak between 0.5 and 5 eV, but rises to 47 μm² per μm³ by 5 eV. The sphere's plasmon needs ε₁ near −3.5 and a small ε₂.", "From 1.79 eV to 2.20 eV, ε₁ is negative for one polarisation and positive for another, and that is the widest of several such stretches. But to count as hyperbolic it has to be larger in size than ε₂ in both, and no such range is 0.05 eV wide. Within that stretch it comes nearest at 2.04 eV, where ε is −12 + 19i across c and 16 + 28i along c."]}, "run_times": {"this_property": ["r²SCAN single point with independent-particle optics (4 atoms, 1,008 k-points, 252-point k-mesh for the optics, 72 bands, k·p interpolation between the k-points): 42 s on 4 vCPUs (Intel Xeon)."]}}